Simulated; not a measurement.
{"formula": "OsS2", "space_group": "Pa-3", "property": "the gap and the moments in a hybrid functional", "method": {"name": "a hybrid functional, starting from the crystal as relaxed in r²SCAN", "program": "dft", "settings": {"hybrid": "r2SCANh"}, "run_in": "r²SCANh", "as_run": ["The DFT code calculated the crystal as relaxed in r²SCAN, with no atom moved, in r²SCANh, which has 10% exact exchange at every range, with the rest of exchange and correlation from r²SCAN."], "in_general": "Bands and any moments are made self-consistent in the hybrid from the ground state's magnetic order, with atoms held and without spin–orbit coupling. The less a crystal screens, the more exact exchange it needs. In our tests against 125 nonmagnetic solids' measured gaps, HSE06 was mostly nearer where PBE0 gave under 5 eV, which averaged 0.5 too wide. PBE0 was nearer above. Beyond 6.5 eV both fell short. The DFT code gives the levels and the moments, and our own scripts find the band edges among them."}, "notes": ["The DFT code calculated the crystal as relaxed in r²SCAN, with no atom moved, in r²SCANh, which has 10% exact exchange at every range, with the rest of exchange and correlation from r²SCAN."], "structure": {"cell": {"a": 5.638}, "sites": [["Os", "4a", 0, 0, 0], ["S", "8c", 0.385, 0.385, 0.385]], "relaxed_in": "r²SCAN", "starting_structure": "a measured one from the Crystallography Open Database"}, "values": {"band_gap_by_r²SCANh_in_eV": 0.69}, "notes_on_the_results": {"notes": ["Band gap (r²SCANh): 0.69 eV, indirect, from a point near k = (0.45, 0, 0) to Γ. The least direct gap is 1.07 eV, at Γ. r²SCAN's own gap is 0.15 eV, and its least direct gap is 0.44 eV. Here k is in the reciprocal axes of the conventional cell."]}, "run_times": {"this_calculation": ["r²SCANh single point, 2 runs (12 atoms, 5×5×5 k-mesh): 34 to 36 s each on 16 vCPUs.", "r²SCANh single point with band energies, 2 runs (12 atoms, 5×5×5 k-mesh, bands at 3 k-points): 44 to 82 s each on 16 vCPUs.", "Together these used 52 vCPU-minutes."]}}